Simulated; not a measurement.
{"formula": "C15H18ClIN2O2Pt", "space_group": "P-1", "property": "relaxed structure and formation energy", "method": {"name": "r²SCAN+rVV10", "program": "dft", "known_error": "On molecular and organic crystals with hydrogen in our tests, none with a Hubbard U, it put 14 formation energies 0.1 eV per atom below their measured enthalpies, and made volumes 5% too small, on average. Its competing phases and elements may have used any of our builds. Put on one zero, their energies agreed within 0.13 meV per atom in nine of ten, but about one magnetic run in fifty ended in another state."}, "notes": ["The values with spin–orbit coupling rest on a further run, with no atom moved. All the others leave it out.", "The hull is built from a list of measured and predicted phases of these elements, in the same method. Most of those were relaxed by a learned potential and then loosely by DFT, which in a few left the potential's cell as it was.", "In our tests the cohesive energies of 22 transition metals missed by 0.4 eV per atom on average, and a compound carries its elements' errors in proportion.", "The formation energy leaves out zero-point energy, which matters with so much hydrogen.", "The cohesive energy is relative to free atoms, and not to free molecules.", "An organic compound can lie far above the hull and still keep, since its bonds change only over high barriers.", "The groups are judged by their atoms' distances, and leave out bonds to metals.", "A label such as N1 counts that element's sites, in the structure's order.", "Our list of phases has no other structure of this formula, so none was compared.", "In a crystal of molecules, the gap in r²SCAN+rVV10 was typically 35 to 45% narrower than by G₀W₀ in our tests.", "With spin–orbit coupling a gap in r²SCAN+rVV10 is usually too narrow, so it needn't be nearer the real one than the gap without."], "caution": "Some of these results are doubtful; see the notes after them.", "values": {"formation_energy_eV_per_atom": -0.185, "energy_above_hull_meV_per_atom": 204, "cohesive_energy_eV_per_atom": 4.73, "band_gap_eV": 2.17, "gap_is_direct": true, "least_direct_gap_eV": 2.17, "density_g_per_cm3": 2.47, "volume_Å3_per_atom": 10.34, "magnetic_order": "none", "formation_energy_with_spin_orbit_eV_per_atom": -0.184, "band_gap_with_spin_orbit_eV": 1.99, "least_direct_gap_with_spin_orbit_eV": 1.99, "covalent_groups_of_non_metals_per_formula_unit": {"C10H8N2": 1, "CH3": 1, "C4H7O2": 1}, "dimensions_of_bonding": 0, "is_polar": false, "nearest_neighbours_Å": {"H–C": 1.08, "C–O": 1.22, "N–C": 1.33, "N–Pt": 2.03, "Pt–Cl": 2.32, "Pt–I": 2.79}, "neighbours": {"N1 and N2": "2 C at 1.33 to 1.36 Å (120° apart) and 1 Pt at 2.03 to 2.16 Å", "H1, H2, H3, H4, H5, H6, H7, H8, H9, H10, H11, H12, H13, H14, H15, H16, H17 and H18": "1 C at 1.08 to 1.10 Å", "Pt": "2 N at 2.03 and 2.16 Å, 2 C at 2.06 and 2.13 Å, 1 Cl at 2.32 Å and 1 I at 2.79 Å [PtN₂C₂ClI octahedron, angles 79 to 96°]", "C1 and C15": "1 H at 1.08 Å, 1 N at 1.33 to 1.34 Å and 1 C at 1.39 Å (N–C–C 122°)", "C2, C3, C5, C9, C12 and C14": "1 H at 1.08 to 1.09 Å and 2 C at 1.38 to 1.39 Å (C–C–C 119 to 120°)", "C4 and C8": "1 N at 1.35 to 1.36 Å and 2 C at 1.39 to 1.46 Å", "C6": "3 H at 1.09 Å and 1 Pt at 2.06 Å", "C7": "3 H at 1.09 Å and 1 O at 1.44 Å", "C10": "2 O at 1.22 and 1.34 Å (122° apart) and 1 C at 1.49 Å", "C11": "3 H (2 at 1.09 and 1 at 1.10 Å) and 1 C at 1.51 Å", "C13": "1 H at 1.09 Å, 2 C at 1.49 and 1.51 Å (C–C–C 114°) and 1 Pt at 2.13 Å", "O1": "1 C at 1.22 Å", "O2": "2 C at 1.34 and 1.44 Å (116° apart)", "I": "1 Pt at 2.79 Å", "Cl": "1 Pt at 2.32 Å"}, "lowest_mixture_of_other_formulas": [{"formula": "C", "share_of_atoms": 0.338}, {"formula": "CH4", "space_group": "I-43m", "share_of_atoms": 0.188, "formation_energy_eV_per_atom": -0.258, "structure_is_from": "the Materials Project"}, {"formula": "H2O", "space_group": "R-3", "share_of_atoms": 0.15, "formation_energy_eV_per_atom": -1.067, "structure_is_from": "the Materials Project"}, {"formula": "NH4Cl", "space_group": "P-43m", "share_of_atoms": 0.15, "formation_energy_eV_per_atom": -0.706, "structure_is_from": "the Materials Project"}, {"formula": "NH4I", "space_group": "P4/nmm", "share_of_atoms": 0.15, "formation_energy_eV_per_atom": -0.499, "structure_is_from": "the Materials Project"}, {"formula": "Pt", "share_of_atoms": 0.025}], "energy_above_that_mixture_meV_per_atom": 204}, "structure": {"cell": {"a": 7.983, "b": 9.213, "c": 11.928, "alpha": 86.25, "beta": 90.56, "gamma": 70.99}, "sites": [["N", "2i", 0.1064, 0.4215, 0.2435], ["N", "2i", 0.3718, 0.2715, 0.118], ["H", "2i", 0.04, 0.1527, 0.4072], ["H", "2i", 0.044, 0.5762, 0.616], ["H", "2i", 0.0606, 0.716, 0.0503], ["H", "2i", 0.1465, 0.7109, 0.4009], ["H", "2i", 0.1765, 0.1544, 0.8231], ["H", "2i", 0.2556, 0.0499, 0.4658], ["H", "2i", 0.1635, 0.2505, 0.481], ["H", "2i", 0.2372, 0.3091, 0.6557], ["H", "2i", 0.2193, 0.5825, 0.9344], ["H", "2i", 0.2572, 0.7764, 0.2885], ["H", "2i", 0.2849, 0.6955, 0.6278], ["H", "2i", 0.3006, 0.8526, 0.7002], ["H", "2i", 0.3568, 0.7344, 0.4257], ["H", "2i", 0.3591, 0.8444, 0.0952], ["H", "2i", 0.3914, 0.6626, 0.7612], ["H", "2i", 0.4257, 0.929, 0.9022], ["H", "2i", 0.4573, 0.4166, 0.8216], ["H", "2i", 0.4801, 0.198, 0.4497], ["Pt", "2i", 0.2801, 0.2055, 0.2765], ["C", "2i", 0.0251, 0.5094, 0.6896], ["C", "2i", 0.035, 0.6531, 0.1244], ["C", "2i", 0.0988, 0.2744, 0.8053], ["C", "2i", 0.1346, 0.4994, 0.1484], ["C", "2i", 0.132, 0.3579, 0.7123], ["C", "2i", 0.1715, 0.1592, 0.4253], ["C", "2i", 0.2742, 0.7025, 0.3654], ["C", "2i", 0.2732, 0.4135, 0.0758], ["C", "2i", 0.3013, 0.4694, 0.9687], ["C", "2i", 0.3636, 0.435, 0.4121], ["C", "2i", 0.3707, 0.734, 0.6825], ["C", "2i", 0.4339, 0.3768, 0.9057], ["C", "2i", 0.4579, 0.2786, 0.3756], ["C", "2i", 0.4637, 0.7681, 0.0489], ["C", "2i", 0.4993, 0.8167, 0.9421], ["O", "2i", 0.2913, 0.4614, 0.5015], ["O", "2i", 0.3638, 0.548, 0.335], ["I", "2i", 0.0543, 0.095, 0.1528], ["Cl", "2i", 0.4921, 0.9628, 0.2995]], "relaxed_in": "r²SCAN+rVV10", "before_relaxation": {"source": "a measured one from the Crystallography Open Database", "space_group": "P-1", "cell": {"a": 8.015, "b": 9.29, "c": 12.181, "alpha": 85.74, "beta": 88.71, "gamma": 70.07}, "sites": [["N", "2i", 0.1029, 0.4304, 0.2393], ["N", "2i", 0.3691, 0.2752, 0.1135], ["H", "2i", 0.0338, 0.2211, 0.4215], ["H", "2i", 0.0506, 0.554, 0.6293], ["H", "2i", 0.0541, 0.7125, 0.0568], ["H", "2i", 0.142, 0.7192, 0.3857], ["H", "2i", 0.1682, 0.1614, 0.8223], ["H", "2i", 0.1788, 0.0522, 0.4308], ["H", "2i", 0.2183, 0.1904, 0.483], ["H", "2i", 0.2275, 0.299, 0.6656], ["H", "2i", 0.2319, 0.5692, 0.9367], ["H", "2i", 0.2726, 0.7815, 0.3106], ["H", "2i", 0.3116, 0.6961, 0.6368], ["H", "2i", 0.321, 0.8362, 0.7025], ["H", "2i", 0.3259, 0.7176, 0.4352], ["H", "2i", 0.3625, 0.8312, 0.0889], ["H", "2i", 0.4069, 0.6637, 0.7546], ["H", "2i", 0.431, 0.9132, 0.9151], ["H", "2i", 0.4604, 0.4064, 0.8319], ["H", "2i", 0.4787, 0.2096, 0.4345], ["Pt", "2i", 0.2749, 0.2113, 0.2708], ["C", "2i", 0.0289, 0.4985, 0.6934], ["C", "2i", 0.031, 0.6588, 0.1215], ["C", "2i", 0.1007, 0.2669, 0.8075], ["C", "2i", 0.1304, 0.5046, 0.1447], ["C", "2i", 0.1341, 0.3471, 0.7143], ["C", "2i", 0.1611, 0.1621, 0.4219], ["C", "2i", 0.266, 0.705, 0.369], ["C", "2i", 0.2708, 0.4171, 0.072], ["C", "2i", 0.302, 0.47, 0.9664], ["C", "2i", 0.3548, 0.4379, 0.4041], ["C", "2i", 0.384, 0.73, 0.686], ["C", "2i", 0.4384, 0.3741, 0.905], ["C", "2i", 0.4493, 0.2812, 0.3667], ["C", "2i", 0.4595, 0.7669, 0.0493], ["C", "2i", 0.4994, 0.8139, 0.9457], ["O", "2i", 0.2861, 0.4586, 0.4941], ["O", "2i", 0.3534, 0.5527, 0.3327], ["I", "2i", 0.055, 0.1056, 0.1582], ["Cl", "2i", 0.4824, 0.9695, 0.2923]]}}, "measured": ["Measured at 150 K: a = 8.015 Å, b = 9.290 Å, c = 12.181 Å, α = 85.74°, β = 88.71° and γ = 70.07° (Robinson and Puddephatt, New Journal of Chemistry, 2021; COD 7059845). The relaxed volume is 2.7% smaller. In the measured cell, the relaxed fractional coordinates put every atom but H within 0.13 Å of its measured place, and every H within 0.75 Å. A measured place of H is often rough, above all where it was found with X-rays, which hardly see H and put it too near the atom that it is bonded to."], "notes_on_the_results": {"notes": ["DFT reaches this structure both by itself and after a learned potential has taken the relaxation's first steps. No distortion of lower symmetry was looked for, except any that an order of spins or orbitals brings, so the crystal may be unstable against one.", "The strongest bonds, judged by their lengths, form separate PtC₁₅O₂N₂H₁₈ICl groups, and the shortest contact between those is H–H at 2.21 Å. Between atoms other than H it is C–O at 3.06 Å.", "The formation energy is relative to N₂ molecules, H₂ molecules, fcc Pt, graphite, O₂ molecules, solid I₂ and Cl₂ molecules.", "No moments survive from a start with parallel spins.", "The band gap is direct, at the zone-boundary point k = (0, 0.5, 0.5). The valence bands are as high at a point near k = (0.06, −0.28, 0.06), to within 0.01 eV. Here k is in the reciprocal axes of the conventional cell.", "Its band edges weren't searched for again with spin–orbit coupling, so its gap with that may be too wide."]}, "run_times": {"relaxation_and_ground_state": ["The learned potential PET-MAD, first guess at the structure, which DFT may not use (80 atoms): 67 s on 4 vCPUs (Intel Xeon).", "r²SCAN+rVV10 single point, 3 runs (80 atoms): from 11 s (8 k-points) to 26 s (12 k-points, spin-polarised) on 16 vCPUs (Intel Xeon), summing to 63 s.", "r²SCAN+rVV10 relaxation, 4 runs (80 atoms): from 14 s (12 k-points, 2 steps) to 83 s (8 k-points, 15 steps) on 16 vCPUs (Intel Xeon), summing to 3.1 min.", "r²SCAN+rVV10 single point with band energies, 3 runs (80 atoms, 12 k-points): from 31 s (bands at 30 k-points) to 45 s (bands at 70 k-points) on 16 vCPUs (Intel Xeon), summing to 1.9 min.", "r²SCAN+rVV10+SOC single point with band energies (80 atoms, 8 k-points, bands at 13 k-points): 39 s on 16 vCPUs (Intel Xeon).", "Together these used 1.9 vCPU-hours."]}}